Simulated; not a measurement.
{"formula": "Cu3Au2Si", "space_group": "Cm", "property": "electric field gradients and quadrupole couplings", "method": {"name": "r²SCAN", "program": "dft", "known_error": "These runs use's own PAW data, which differ from the ground state's."}, "notes": ["The gradients are for atoms at rest. Vzz is the tensor's principal value of largest size. A coupling is the size of eQVzz/h, for the isotope's tabulated quadrupole moment Q (Stone, IAEA, INDC(NDS)-0833, 2021). A site's number counts its element's sites in the structure's order.", "Spin–orbit coupling is left out, which can move the gradients at and beside Au. In our tests it moved some heavy elements' by next to nothing, and Bi's in Bi₂Se₃ by over half."], "caution": "Some of these results are doubtful; see the notes after them.", "structure": {"cell": {"a": 8.694, "b": 3.743, "c": 5.74, "beta": 115.34}, "sites": [["Cu", "2a", 0, 0, 0], ["Cu", "2a", 0.0383, 0, 0.4626], ["Cu", "2a", 0.3605, 0, 0.154], ["Au", "2a", 0.6512, 0, 0.8306], ["Au", "2a", 0.7212, 0, 0.3599], ["Si", "2a", 0.3405, 0, 0.703]], "relaxed_in": "r²SCAN", "starting_structure": "a calculated one from the Alexandria database"}, "values": {"sites": {"Cu1": {"Vzz_1e21_V_per_m2": -2.02, "asymmetry": 0.64, "isotope": "63Cu", "quadrupole_coupling_size_MHz": 10.8, "highest_NQR_line_MHz": 5.73}, "Cu2": {"Vzz_1e21_V_per_m2": -0.67, "asymmetry": 0.9, "isotope": "63Cu", "quadrupole_coupling_size_MHz": 3.58, "highest_NQR_line_MHz": 2.02}, "Cu3": {"Vzz_1e21_V_per_m2": 2.8, "asymmetry": 0.49, "isotope": "63Cu", "quadrupole_coupling_size_MHz": 14.9, "highest_NQR_line_MHz": 7.73}, "Au1": {"Vzz_1e21_V_per_m2": -4.59, "asymmetry": 0.09, "Vzz_axis": "towards a neighbouring Cu", "isotope": "197Au", "quadrupole_coupling_size_MHz": 60.7, "highest_NQR_line_MHz": 30.4}, "Au2": {"Vzz_1e21_V_per_m2": -7.57, "asymmetry": 0.95, "Vzz_axis": "at 29° to its shortest bond (to Cu)", "isotope": "197Au", "quadrupole_coupling_size_MHz": 100, "highest_NQR_line_MHz": 57.1}, "Si": {"Vzz_1e21_V_per_m2": -2.77, "asymmetry": 0.07}}}, "ground_state": {"method": "r²SCAN", "program": "dft", "energy_above_hull_meV_per_atom": 92, "magnetic_order": "none"}, "notes_on_the_results": {"notes": ["By Löwdin's projections in the DFT code, Au1's d orbitals hold 9.66 electrons, and dxy + dx²−y² − (dxz + dyz)/2 − dz² is +0.06, with z along the axis of Vzz; Au2's d orbitals hold 9.67 electrons, and dxy + dx²−y² − (dxz + dyz)/2 − dz² is −0.04, with z along the axis of Vzz. These counts move charge from anions to cations, so they compare only between sites with like neighbours, and to about 0.03 electron. A positive imbalance makes Vzz more positive, but uneven p orbitals, which aren't counted, often outweigh it.", "The gradient at Au1 and Au2 is less sure than the known error says. Those of linear gold(I) were 11 to 38% too small, and those of square-planar gold(III) up to 1.9 mm/s off, most of all where the measured one is near zero.", "At Cu1, Cu2, Cu3 and Si, a coarser mesh of k-points may change the gradient by up to a quarter, or by 0.04 × 10²¹ V/m² where it is small.", "Where the asymmetry is near 1, Vzz's sign and axis say little.", "The remaining notes are on the crystal's structure and ground state.", "The crystal's relaxation moved far from the starting structure."]}, "run_times": {"this_property": ["r²SCAN single point with electric field gradients (6 atoms, 5,082 k-points): 43 s on 16 vCPUs (Intel Xeon).", "r²SCAN single point with electric field gradients on a coarser k-mesh as a check (6 atoms, 2,112 k-points): 75 s on 4 vCPUs (Intel Xeon).", "r²SCAN single point (6 atoms, 980 k-points): 85 s on 4 vCPUs (Intel Xeon).", "Together these used 22 vCPU-minutes."]}}